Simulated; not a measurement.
{"formula": "BaSr4Ca5", "space_group": "P4/mmm", "property": "Bader charges", "method": {"name": "r²SCAN, with Bader's analysis of the density", "program": "our DFT code", "known_error": "In our tests on over 100 crystals, our DFT code's and VASP's mean charges of an element differed by 0.01 e in the median, and by about 0.3 e at most, in perchlorates, where our DFT code's match a calculation with all the electrons."}, "notes": ["Sites are numbered by element in the order of the structure's list, and are given only where an element's atoms differ by 0.05 e or more.", "A Bader charge is not an oxidation state: in a salt it's usually smaller, and in an alloy it also counts how the atoms share the space.", "Our own script averages the atoms' charges, and gives any maximum of the density on a bond between two like atoms of a non-metal or metalloid to those atoms.", "Electrons between the atoms, as in an electride, count as an atom's unless the density has a maximum there."], "caution": "The crystal's structure or ground state is in some doubt; see the notes after the results.", "values": {"mean_charges_e": {"Ba": 0.58, "Sr": 0.77, "Ca": -0.73}, "charges_of_unlike_sites_e": {"Ca1": -0.78, "Ca2": -0.66, "Ca3": -0.78}, "mean_basin_volumes_Å3": {"Ba": 45.7, "Sr": 36.0, "Ca": 63.3}}, "structure": {"cell": {"a": 4.161, "c": 29.238}, "sites": [["Ba", "1a", 0, 0, 0], ["Sr", "2g", 0, 0, 0.2048], ["Sr", "2g", 0, 0, 0.4014], ["Ca", "1d", 0.5, 0.5, 0.5], ["Ca", "2h", 0.5, 0.5, 0.1062], ["Ca", "2h", 0.5, 0.5, 0.303]], "relaxed_in": "r²SCAN", "starting_structure": "a calculated one from the Alexandria database"}, "ground_state": {"method": "r²SCAN", "program": "our DFT code", "energy_above_hull_meV_per_atom": 32, "magnetic_order": "ferromagnetic", "kind_of_order_is_decided_in_this_method": false}, "notes_on_the_results": {"notes": ["The remaining notes are on the crystal's structure and ground state.", "The magnetic order is undecided, since the lowest states are too close to rank with confidence. DFT often gives a metal weak moments that the real one lacks, so this one's may not be real."]}, "run_times": {"this_property": ["Our DFT code, r²SCAN single point with Bader charges (10 atoms, 196 k-points, spin-polarised): 49 s on 16 vCPUs (AMD EPYC)."]}}